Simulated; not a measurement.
{"step": "CNH* → NH* + C*", "face": "Ni(111)", "about": "Part of a network of reactions for the thermal atomic layer deposition of Ni on itself. The slab was cut from the crystal at rev-vdW-DF2's lattice (a = 3.497 Å), and is 6.1 Å thick, with its lowest 50% of atoms held. It's a magnet in rev-vdW-DF2, with up to 0.7 μB on an atom, and the learned potentials that proposed its structures take no spin. In rev-vdW-DF2's tests of this slab with Cl, CO and an adatom, a finer k-mesh than the energies' moved an energy of adsorption by up to 0.01 eV (0.8%), a wider cell (where the site was the same) by 0.007 eV (0.4%), and more held layers by 0.01 eV (0.6%), where the percentages are of those energies' mean size. r²SCAN+rVV10 makes the clean slab a stronger magnet than rev-vdW-DF2 does (0.81 μB an atom against 0.65), and can stand apart on it: counted from CH₄ and H₂, it puts a C atom 0.48 eV higher, against at most 0.13 on the pure metals without spin.", "method": "Plane-wave PAW DFT in our DFT code. rev-vdW-DF2 made the structures and vibrations, from starts that learned potentials proposed, and r²SCAN+rVV10, optB88-vdW and RPBE are single points on those structures. optB88-vdW is close kin to rev-vdW-DF2, so their agreement shows little, and RPBE has no dispersion, so it binds large fragments too weakly. A star marks what is adsorbed. Each fragment is alone in its cell on a clean face, where a film that grows is crowded and rough. Energies are electronic, with no zero-point energy unless they say so. The slab is Ni64, with its lowest 32 atoms held, in a cell of 0.85 nm² by 22.5 Å, with a dipole correction. Its k-mesh is 2×2 shifted for structures and 3×3 shifted for energies, which are extrapolated from a Gaussian smearing of 0.2 eV. Each energy had a search for lower electronic states. rev-vdW-DF2's also tested for a magnet, and the other methods have spin only where it found one. Wavenumbers are with the slab held still, so by the reduced mass the stretch of a bond to one of its atoms is too low, by up to about half where that atom is much the lighter. Reactants and products are each at their lowest found, and apart, from runs that aren't among those timed here. Atoms count as bonded within 1.22 times the sum of their covalent radii plus 0.1 Å, and hollows of different stacking aren't told apart.", "search": "The learned potential PET-MAD began 18 scans and 40 guesses with the bonds half made, and refined the lowest, which it also tried at 24 other places. Another learned potential climbed from 32 copies of the lowest tops. DFT tried 1 of the lowest paths, and a lower one may exist. Moves between sites and conformers are taken to be faster than the step. One calculator jumped between all these structures, which is the likely cause of any warning on its trajectory's energy.", "known_errors": ["Against 15 barriers of small molecules on Ru, Rh, Ir and NiAl, derived from measurements (three are those of functionals that match molecular beams, one of them RPBE), the mean absolute error was 0.41 eV (46% of the mean size) in rev-vdW-DF2, 0.50 (55%) in r²SCAN+rVV10, 0.35 (39%) in optB88-vdW and 0.16 (18%) in RPBE. On average rev-vdW-DF2 put the 7 from the gas 0.56 eV (77%) too low, the 5 splittings on the surface 0.29 eV (31%) too low and the 3 recombinations 0.28 eV (22%) too high. In rev-vdW-DF2, 29 differences between them of over 0.2 eV (0.87 on average) were 58% off, and 86% had the right sign. So rev-vdW-DF2 missed our pass mark (0.2 eV and 25%, with differences under 50% off and 85% right in sign). RPBE met it. Trends between faces are barely tested. No measured case had a halogen, a precursor or a large ligand, or was on Mo or a silicide.", "A random 162 steps were searched again on PET-MAD alone, about three times as hard and from another seed. In rev-vdW-DF2 its top was over 0.1 eV lower (about 14% of a typical barrier) in 24, and that much higher in 11. Only 10 of the lower ones were converged saddles that lead to the products, and those were at most 0.5 eV lower.", "As a test of the program alone, VASP made r²SCAN+rVV10 single points on the same structures for 1099 steps of smaller fragments without spin. Its barriers differed from our DFT code's by a mean 0.004 eV (0.6% of their mean size), and by at most 0.03."], "outcome": "The top is a saddle that was converged on DFT's forces, with a negative curvature along its mode. DFT relaxations from its two sides gave the structures before and after it. Those could stop at 0.05 eV/Å, so either may be a shelf and no true minimum.", "top_above_the_reactants_eV": {"rev-vdW-DF2": 1.55, "r²SCAN+rVV10": 1.5, "optB88-vdW": 1.62, "RPBE": 1.88, "range": "0.38 eV, 23% of their mean size (0.12 eV without RPBE)"}, "reaction_energy_eV": {"rev-vdW-DF2": 0.13, "r²SCAN+rVV10": 0.08, "optB88-vdW": 0.19, "RPBE": 0.46, "range": "0.38 eV, 177% of their mean size (0.11 eV without RPBE)", "signs": "agree"}, "rates": {"about": "By transition-state theory, at kT/h over the highest in free energy of the top and the two sides, with no tunnelling, diffusion or count of equivalent paths. Where two fragments meet, a constant is per site, and is to be multiplied by both coverages. The adsorbate's atoms vibrate harmonically on a rigid slab, with imaginary modes and those under 50 cm⁻¹ raised to that, which understates the entropy of what is loosely bound.", "°C": [200, 300, 400], "forward": {"rev-vdW-DF2_zero_point_change_to_the_top_eV": 0.0, "rev-vdW-DF2_prefactor_over_the_top_at_300_°C_per_s": "3.8e+11", "log10_rate_constant_per_s": {"rev-vdW-DF2": [-4.9, -2.0, -0.1], "r²SCAN+rVV10": [-4.4, -1.7, 0.3], "optB88-vdW": [-5.6, -2.6, -0.6], "RPBE": [-8.4, -5.0, -2.5], "range": [4.0, 3.3, 2.8], "range_without_RPBE": [1.2, 0.9, 0.9]}}, "backward": {"rev-vdW-DF2_zero_point_change_to_the_top_eV": -0.04, "rev-vdW-DF2_prefactor_over_the_top_at_300_°C_per_s": "1.3e+13", "log10_rate_constant_per_s": {"rev-vdW-DF2": [-1.7, 1.0, 2.8], "r²SCAN+rVV10": [-1.7, 0.9, 2.8], "optB88-vdW": [-1.8, 0.9, 2.7], "RPBE": [-1.6, 1.0, 2.8], "range": [0.2, 0.1, 0.1], "range_without_RPBE": [0.1, 0.1, 0.1]}}}, "in_rev-vdW-DF2": {"apart": {"CNH*": "C to 3 Ni", "C*": "C to 3 Ni", "NH*": "N to 3 Ni"}, "along_the_path": {"before": {"eV_against_the_top_on_the_structures_mesh": -1.18, "parting_C1–N2_Å": 1.32, "bonded": "C to 3 Ni; N to 2 Ni"}, "top": {"eV_against_the_top_on_the_structures_mesh": 0.0, "parting_C1–N2_Å": 1.85, "bonded": "C to 3 Ni; N to 3 Ni"}, "after": {"eV_against_the_top_on_the_structures_mesh": -1.14, "parting_C1–N2_Å": 2.91, "bonded": "C to 3 Ni; N to 3 Ni"}}, "at_the_top": {"bonds_to_the_slab_Å": {"C1–Ni(s)": [1.76, 1.81, 1.9], "N2–Ni(s)": [1.85, 1.9, 2.05]}, "own_bonds_Å": {"C1–N2": 1.85, "N2–H3": 1.03}, "bader_charge_e": -0.9, "bader_charges_e": {"C1": -0.38, "N2": -0.93, "H3": 0.41}, "work_function_eV": {"clean": 5.33, "with_it": 5.04}, "d_band_centre_of_the_bonded_atoms_when_clean_eV": -1.46, "moment_of_the_cell_μB": {"clean": 41.45, "with_it": 39.54}, "largest_move_of_a_slab_atom_Å": 0.25, "wavenumbers_cm-1": "532i 256 412 498 513 578 667 854 3379", "structure_Å": "C1 0.00 0.00 1.07; N2 -1.84 0.04 1.25; H3 -1.95 0.15 2.27; Ni(s) 0.33 -1.40 0.04; Ni(s) -0.93 1.08 -0.04; Ni(s) 1.48 0.80 0.19; Ni(s) -2.14 -1.37 0.09; Ni(s) -3.36 0.82 0.12"}}, "run_times": ["a search for a fragment's poses with the learned potential PET-MAD (67 atoms): 147 s on 16 vCPUs (Intel Xeon).", "a search for a step's saddles with the learned potential PET-MAD (67 atoms): 608 s on 16 vCPUs (AMD EPYC).", "rev-vdW-DF2 search for a saddle and its ends in our DFT code, with the learned potential PET-MAD choosing the steps (67 atoms): 524 s on 16 vCPUs (Intel Xeon).", "rev-vdW-DF2 relaxation of a slab in our DFT code (64 atoms): 78 s on 16 vCPUs (AMD EPYC).", "rev-vdW-DF2 single point on a slab in our DFT code, with a search for lower electronic states, 3 runs (64 to 67 atoms): 145 to 168 s each on 16 vCPUs (AMD EPYC, Intel Xeon).", "r²SCAN+rVV10 single point on a slab in our DFT code, with a search for lower electronic states, 2 runs (64 to 67 atoms): 550 to 557 s each on 16 vCPUs (Intel Xeon).", "optB88-vdW single point on a slab in our DFT code, with a search for lower electronic states, 2 runs (64 to 67 atoms): 158 to 194 s each on 16 vCPUs (AMD EPYC).", "RPBE single point on a slab in our DFT code, with a search for lower electronic states, 2 runs (64 to 67 atoms): 235 to 316 s each on 16 vCPUs (Intel Xeon).", "searches for saddles and their ends with a learned potential, and not DFT (67 atoms): 9 s on one shared H100.", "rev-vdW-DF2 force constants of an adsorbate by finite differences in our DFT code (67 atoms): 787 s on 16 vCPUs (Intel Xeon)."]}